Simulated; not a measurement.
{"formula": "B3AsO6", "space_group": "C2/c", "property": "spin–orbit splittings at the band edges", "method": {"name": "r²SCAN with spin–orbit coupling", "program": "dft", "known_error": "In our tests on 11 semiconductors with no atom heavier than tellurium, r²SCAN's split-off energies were typically 5% under the measured ones (in Carrier and Wei, arXiv:cond-mat/0403409), while its gaps are usually too narrow, and its spin splittings have had only one test against measurement (Sakano et al., arXiv:1205.3005)."}, "notes": ["The bands, and so the gap, were made self-consistent with spin–orbit coupling, with no atom moved.", "The crystal has an inversion, which with time reversal keeps every level twofold, so no band's spins are split.", "Coordinates of k are in the reciprocal axes of the conventional cell.", "The remaining notes are on the crystal's structure and ground state.", "The gap in r²SCAN is typically 20 to 30% too narrow, by our tests."], "structure": {"cell": {"a": 9.871, "b": 8.315, "c": 6.233, "beta": 126.96}, "sites": [["B", "4e", 0, 0.2144, 0.25], ["B", "8f", 0.2106, 0.4255, 0.5658], ["As", "4e", 0, 0.7094, 0.25], ["O", "8f", 0.0757, 0.3224, 0.49], ["O", "8f", 0.1279, 0.1217, 0.2667], ["O", "8f", 0.1763, 0.4206, 0.9664]], "relaxed_in": "r²SCAN", "starting_structure": "a calculated one from the Open Quantum Materials Database"}, "values": {"r²SCAN_gap_without_the_coupling_eV": 4.59, "r²SCAN_gap_with_the_coupling_eV": 4.58, "valence_top_at": "near k = (0.37, 0, −0.49)", "conduction_bottom_at": "zone-boundary point k = (0, 1, 0)", "valence_spin_splitting_meV": 0, "valence_spin_splitting_coefficient_α_eV_Å": 0, "conduction_spin_splitting_meV": 0, "conduction_spin_splitting_coefficient_α_eV_Å": 0}, "ground_state": {"method": "r²SCAN", "program": "dft", "energy_above_hull_meV_per_atom": 92, "magnetic_order": "none"}, "notes_on_the_results": {"notes": ["Without the coupling, neither edge is a threefold level that lies clear of the other bands, so no split-off energy is given.", "The remaining notes are on the crystal's structure and ground state.", "Another structure of this formula, one built by analogy in space group C2, lies 84 meV per atom below the crystal."]}, "run_times": {"this_property": ["r²SCAN+SOC single point with band energies (20 atoms, 45 k-points, with a search for the band edges over many further k-points): 17 s on 16 vCPUs (Intel Xeon)."]}}